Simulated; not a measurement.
{"formula": "Hg2Nb2O7", "space_group": "Fd-3m", "property": "elastic stiffness", "method": {"name": "r²SCAN, from the stresses under strains of about 1% with the atoms relaxed, at 0 K", "program": "dft", "known_error": "In our tests of r²SCAN on semiconductors and insulators without moments, the bulk modulus was typically 6% from the measured one (167 crystals), and the shear modulus 4%, mostly too high (57)."}, "notes": ["The constants are the independent ones, in Voigt's notation.", "The first three moduli are a polycrystal's, as Hill's means of Reuss's and Voigt's bounds, and they give the sound speeds and the Debye temperature. The hydrostatic bulk modulus is a single crystal's, in the limit of zero pressure. The minimum conductivity is Cahill's estimate of what vibrations alone would carry in the same solid fully disordered, at high temperature, and isn't the crystal's.", "An elastically stable crystal can still have unstable vibrations.", "The values leave out spin–orbit coupling."], "structure": {"origin_choice": 2, "cell": {"a": 10.483}, "sites": [["Hg", "16c", 0, 0, 0], ["Nb", "16d", 0.5, 0.5, 0.5], ["O", "8a", 0.125, 0.125, 0.125], ["O", "48f", 0.4351, 0.125, 0.125]], "relaxed_in": "r²SCAN", "starting_structure": "a calculated one from the Materials Project"}, "values": {"bulk_modulus_GPa": 168, "shear_modulus_GPa": 74.7, "young_modulus_GPa": 195, "poisson_ratio": 0.31, "elastically_stable": true, "elastic_constants_GPa": {"C11": 258, "C12": 122, "C44": 79.6}, "density_g_per_cm3": 8.06, "hydrostatic_bulk_modulus_GPa": 168, "bulk_modulus_bounds_GPa": [168, 168], "shear_modulus_bounds_GPa": [74.5, 75.0], "universal_anisotropy_index": 0.03, "bulk_over_shear_modulus": 2.24, "young_moduli_along_x_y_z_GPa": [180, 180, 180], "linear_compressibilities_along_x_y_z_per_TPa": [1.99, 1.99, 1.99], "longitudinal_sound_speed_km_per_s": 5.76, "transverse_sound_speed_km_per_s": 3.05, "mean_sound_speed_km_per_s": 3.4, "debye_temperature_K": 430, "minimum_lattice_thermal_conductivity_W_per_m_K": 1.2}, "ground_state": {"method": "r²SCAN", "program": "dft", "energy_above_hull_meV_per_atom": 0, "magnetic_order": "none"}, "notes_on_the_results": {"notes": ["The remaining notes are on the crystal's structure and ground state.", "At its size, the gap in r²SCAN is typically 20 to 40% too narrow, by our tests, and can be under half the real one."]}, "run_times": {"this_property": ["r²SCAN relaxation in a fixed cell for the elastic constants, 2 runs (22 atoms, 4×4×4 k-mesh, 4 steps): 9 to 12 s each on 16 vCPUs (AMD EPYC).", "r²SCAN relaxation in a fixed cell for the elastic constants (22 atoms, 4×4×4 k-mesh, 1 step): 12 s on 4 vCPUs (Intel Xeon Platinum 8488C).", "Together these used 6.4 vCPU-minutes."]}}